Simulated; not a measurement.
{"formula": "RuGa2", "space_group": "Fddd", "property": "relaxed structure and ground state", "method": {"name": "OFR2", "program": "VASP 6.6.1", "in_general": "The crystal is relaxed with density functional theory in VASP, a plane-wave PAW code, using OFR2, a meta-GGA functional that takes the density's Laplacian in place of the orbitals' kinetic energy, with spin. DFT starts from a learned potential's guess (PET-MAD or PET-OMat) where that lies near the starting structure, and from the starting structure too where the guess goes far. A few collinear magnetic orders are tried wherever a moment survives, and the relaxation keeps the starting symmetry unless such an order lowers it. All this is at 0 K, for perfectly ordered crystals, without zero-point energy, spin–orbit coupling, a Hubbard U or long-range dispersion forces. VASP gives the energies, forces and stresses, and our own optimiser moves the atoms and the cell, with the stress corrected for the finite cutoff. In our tests 14 of 17 magnets with up to four atoms gave a result, for 4 to 38 core-hours each, and most larger ones hadn't after three hours on 16 CPUs. Its stress missed its energy's slope by enough to move the volumes of elemental H, Mn and Fe by 4 to 5%, and its forces on Zr were noisy by up to 0.08 eV/Å. Two elements that it doesn't take here converged in it to energies that seem too low by over 0.1 eV per atom, and a compound could do the same.", "caveats": ["In our tests this functional took one or more elements, which it isn't run on, to energies that seem too low by over 0.1 eV per atom. A compound could do the same."]}, "values": {"volume_Å3_per_atom": 13.9, "density_g_per_cm3": 9.58, "formation_energy_eV_per_atom": -0.395, "band_gap_eV": 0.24, "least_direct_gap_eV": 1.0, "magnetic_order": "none"}, "structure": {"origin_choice": 2, "cell": {"a": 4.713, "b": 8.173, "c": 8.661}, "sites": [["Ru", "8a", 0.125, 0.125, 0.125], ["Ga", "16f", 0.125, 0.4557, 0.125]], "relaxed_in": "OFR2", "starting_structure": "a calculated one from the Materials Project", "before_relaxation": {"space_group": "Fddd", "origin_choice": 2, "cell": {"a": 4.727, "b": 8.189, "c": 8.69}, "sites": [["Ru", "8a", 0.125, 0.125, 0.125], ["Ga", "16f", 0.125, 0.4559, 0.125]]}}, "notes_on_the_results": {"notes": ["Relaxed RuGa₂: space group Fddd, 6 atoms in the primitive cell, 13.90 Å³ per atom, 9.58 g/cm³", "Neighbours: Ru has 10 Ga (4 at 2.55, 2 at 2.70 and 4 at 2.73 Å) and 4 Ru at 3.20 Å. Ga has 5 Ru (2 at 2.55, 1 at 2.70 and 2 at 2.73 Å) and 5 Ga (2 at 2.57, 2 at 2.70 and 1 at 2.77 Å).", "Formation energy: −0.395 eV per atom, from hcp Ru (space group P6_3/mmc) and α-Ga (space group Cmce).", "Magnetism: no moments survive from a start with parallel spins.", "Band gap (OFR2): 0.24 eV, indirect, from Γ to a point near k = (0.66, 0, 0). The least direct gap is 1.00 eV, at a point near k = (0, 0, 0.56). Here k is in the reciprocal axes of the conventional cell."]}, "run_times": {"this_calculation": ["VASP, OFR2 single point, 3 runs (6 atoms): from 2.9 min (63 k-points, spin-polarised, light settings) to 3.0 min (256 k-points) on 4 vCPUs (AMD EPYC), summing to 8.8 min.", "The learned potential PET-OMat, finite-difference Hessian to precondition DFT's relaxation (6 atoms): 12 s on 4 vCPUs (AMD EPYC).", "VASP, OFR2 relaxation (6 atoms, 5×5×5 k-mesh, 3 steps): 1.8 min on 16 vCPUs (AMD EPYC).", "VASP, OFR2 single point with band energies (6 atoms, 240 k-points, bands at 304 k-points): 2.4 min on 16 vCPUs (Intel Xeon).", "Together these used 1.7 vCPU-hours."]}}